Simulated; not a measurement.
{"formula": "ZnCrO3", "space_group": "C2/c", "property": "band gap and magnetic moments under pressure", "method": {"name": "r²SCAN+U (U = 1 eV on Cr), from cells of slightly less and more volume with the shape and atoms relaxed, at 0 K", "program": "dft", "known_error": "In our tests of r²SCAN on nine mostly stiff crystals without moments, the gap's dE/d ln V was on average 1.0 eV from the measured one and its dE/dP 7 meV per GPa, though a soft crystal's error per GPa can be many times that, and those tests say nothing of a magnet's slopes."}, "notes": ["The remaining notes are on the crystal's structure and ground state.", "r²SCAN+U can choose the wrong magnetic order, or give one to a crystal that really has none."], "structure": {"cell": {"a": 9.694, "b": 8.497, "c": 5.152, "beta": 96.73}, "sites": [["Zn", "8f", 0.1969, 0.0963, 0.309], ["Cr", "4e", 0, 0.4031, 0.25], ["Cr", "4e", 0, 0.7696, 0.25], ["O", "8f", 0.1005, 0.415, 0.6093], ["O", "8f", 0.1032, 0.2602, 0.0982], ["O", "8f", 0.1291, 0.1007, 0.6488]], "relaxed_in": "r²SCAN+U (U = 1 eV on Cr)", "starting_structure": "a calculated one from the Alexandria database"}, "values": {"gap_slope_with_pressure_meV_per_GPa": -8.1, "gap_slope_with_log_volume_eV": 1.43, "least_direct_gap_slope_with_log_volume_eV": 1.38, "log_moment_slope_with_log_volume": 0.51, "hydrostatic_bulk_modulus_GPa": 175}, "ground_state": {"method": "r²SCAN+U", "program": "dft", "energy_above_hull_meV_per_atom": 78, "band_gap_eV": 0.21, "magnetic_order": "ferromagnetic"}, "notes_on_the_results": {"notes": ["With 1% less and more volume (steps of 0.01 in ln V), and the shape and atoms relaxed, in the same magnetic order, the pressure changes by +1.79 and −1.72 GPa, which is a bulk modulus of 175 GPa. Each 1% of volume changes a by 0.42%, b by 0.31% and c by 0.30%, and the angles too.", "The r²SCAN+U gap changes by −14 meV when squeezed and by +14 meV when stretched, so dE/d ln V is 1.43 eV and dE/dP is −8.1 meV per GPa.", "The least direct gap changes by −14 meV when squeezed and by +14 meV when stretched, so its dE/d ln V is 1.38 eV and its dE/dP is −7.9 meV per GPa.", "The integral of the spin density's size, which is 0.49 μB per atom, changes by −0.50% when squeezed and by +0.51% when stretched, so d ln m/d ln V is 0.51. The net moment doesn't change.", "The remaining notes are on the crystal's structure and ground state.", "In our tests on oxides of tetravalent or pentavalent Cr, so narrow a gap in r²SCAN with a U was typically a quarter of HSE06's. So it may be several times too narrow, though the only one that we could set against measurement was too wide."]}, "run_times": {"this_property": ["r²SCAN+U relaxation in a fixed cell, 7 runs (20 atoms, 180 k-points, spin-polarised): from 11 s (1 step) to 66 s (6 steps) on 16 vCPUs, summing to 4.4 min.", "r²SCAN+U single point with band energies, 3 runs (20 atoms, 180 k-points, bands at 207 k-points, spin-polarised): 29 to 45 s each on 16 vCPUs, summing to 1.9 min.", "Together these used 99 vCPU-minutes."]}}